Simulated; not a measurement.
{"step": "SiH2I2* → SiHI2* + H*", "covered_by": "CH2CHCH2*, 7 in the cell, or 4.4 a nm²", "face": "MnP-type RhSi(011)", "about": "Part of a network of reactions for the thermal atomic layer deposition of RhSi on itself. The slab was cut from the crystal at rev-vdW-DF2's lattice (a = 5.570, b = 3.107, c = 6.393 Å), and is 7.0 Å thick, with its lowest 50% of atoms held and Si outermost. In rev-vdW-DF2 it had the lowest surface energy of 38 endings of 9 low-index faces that aren't polar, each in its smallest cell, at chemical potentials midway between those of the film's equilibria with its two neighbouring solids. In rev-vdW-DF2's tests of this slab with Cl, CO and an adatom, a finer k-mesh than the energies' moved an energy of adsorption by up to 0.02 eV (1.2%), and more held layers by 0.05 eV (3.8%), where the percentages are of those energies' mean size. The film is taken to be this form of the crystal, though it may grow in another, or be amorphous.", "method": "Plane-wave PAW DFT in our DFT code. rev-vdW-DF2 made the structures and vibrations, from starts that learned potentials proposed, and r²SCAN+rVV10, optB88-vdW and RPBE are single points on those structures. optB88-vdW is close kin to rev-vdW-DF2, so their agreement shows little. RPBE has no dispersion, so it binds large fragments too weakly, to the slab and to each other. A star marks what is adsorbed. Energies are electronic, with no zero-point energy unless they say so. PET-MAD ran with D3 dispersion. The slab is Rh48Si48, with its lowest 48 atoms held, in a cell of 1.58 nm² by 25 Å, with a dipole correction. Its k-mesh is 2×2 shifted for structures and 2×2 shifted for energies, which are extrapolated from a Gaussian smearing of 0.2 eV. Each energy had a search for lower electronic states. rev-vdW-DF2's also tested for a magnet, and the other methods have spin only where it found one. In a bond or a structure the slab's atoms are marked (s) and the layer's (l), and z is from the slab's highest atom under the layer alone. Atoms count as bonded within 1.22 times the sum of their covalent radii plus 0.1 Å, and hollows of different stacking aren't told apart. Wavenumbers are with the slab held still, so by the reduced mass the stretch of a bond to one of its atoms is too low, by up to about half where that atom is much the lighter. The layer is held still too, so the stretch of a heavy atom's bond to one of its light atoms can be several times too low. The layer's copies are spectators, and whatever the equation names is added to them. Every structure has that same count, which stay whole on the slab but are arranged anew, and its energy is taken against the layer alone, as its own search arranged it, which needn't be the lowest way. What is added can squeeze the spectators into the rest of a small cell, which can cost more than on a wide face at this coverage. Only a metal atom that is added, bare or in a complex, may bond to spectators, and not if one of its ligands is their like. Any other bond to one counts as another species, and so as another step. Whether such a layer would form, or last at a process's temperature, isn't tested here. Each reactant and product is at its lowest found, in a cell of its own with the whole layer. But SiH2I2* was sought by landing the free molecule, so a lower form may lie behind a barrier. A path may pass through such a form, and the values still count from the given one.", "the_layer_alone_in_rev-vdW-DF2": {"copies_by_their_bonds": {"C to 1 Si": 4, "C to 1 Rh (×2); C to 1 Si": 2, "C to 1 Rh; C to 1 Si (×2)": 1}}, "search": "The learned potential PET-MAD began 18 scans and 40 guesses with the bonds half made, tried tops in 64 further arrangements of the spectators, and refined the lowest. DFT tried 3 of its lowest paths, and a lower one may exist. Moves between sites, of the spectators too, are taken to be faster than the step.", "known_errors": ["Against 15 barriers of small molecules on Ru, Rh, Ir and NiAl, derived from measurements (three are those of functionals that match molecular beams, one of them RPBE), the mean absolute error was 0.41 eV (46% of the mean size) in rev-vdW-DF2, 0.50 (55%) in r²SCAN+rVV10, 0.35 (39%) in optB88-vdW and 0.16 (18%) in RPBE. On average rev-vdW-DF2 put the 7 from the gas 0.56 eV (77%) too low, the 5 splittings on the surface 0.29 eV (31%) too low and the 3 recombinations 0.28 eV (22%) too high. In rev-vdW-DF2, 29 differences between them of over 0.2 eV (0.87 on average) were 58% off, and 86% had the right sign. So rev-vdW-DF2 missed our pass mark (0.2 eV and 25%, with differences under 50% off and 85% right in sign). RPBE met it. Trends between faces are barely tested. No measured case had a halogen, a precursor or a large ligand, or was on Mo or a silicide.", "That check is of clean faces. Among spectators only two values were checked, water's binding among O on Ru and CO's barrier to burning among O on Rh (with 0.44 of a layer, against the measured 0.5), and the mean absolute error was 0.18 eV (20% of the mean size) in rev-vdW-DF2, 0.33 (37%) in r²SCAN+rVV10, 0.18 (21%) in optB88-vdW and 0.27 (30%) in RPBE. These are too few for a pass.", "A lower arrangement may exist. A fragment that is no step's reactant has seldom had such a start.", "Of 161 random states and tops on covered faces, a search twice as long from another seed found one lower by over 0.1 eV for 29 (18%), by 1.12 eV at most, and only a higher one for 25. It found one for 1 of the 2 that had none.", "In 14 random cases with no spin in the narrower cells, VASP's r²SCAN+rVV10 gave the saddles' heights over their two ends within 0.008 eV of this program's on average (1.0% of their mean size), and 0.04 eV at worst."], "outcome": "The top is a saddle that was converged on DFT's forces, with a negative curvature along its mode. DFT relaxations from its two sides gave the structures before and after it. Those could stop at 0.05 eV/Å, so either may be a shelf and no true minimum.", "top_above_the_reactants_eV": {"covered": {"rev-vdW-DF2": 1.17, "r²SCAN+rVV10": 1.21, "optB88-vdW": 1.37, "RPBE": 2.24, "range": "1.07 eV, 71% of their mean size (0.20 eV without RPBE)"}, "clean": {"rev-vdW-DF2": 0.04, "r²SCAN+rVV10": 0.05, "optB88-vdW": 0.07, "RPBE": -0.05}}, "top_above_the_free_molecule_eV": {"covered": {"rev-vdW-DF2": 0.69, "r²SCAN+rVV10": 0.7, "optB88-vdW": 0.73, "RPBE": 2.48, "range": "1.79 eV, 156% of their mean size (0.04 eV without RPBE)", "signs": "agree"}, "clean": {"rev-vdW-DF2": -0.73, "r²SCAN+rVV10": -0.78, "optB88-vdW": -0.76, "RPBE": 0.23}}, "top_above_the_products_eV": {"covered": {"rev-vdW-DF2": 1.89, "r²SCAN+rVV10": 2.13, "optB88-vdW": 1.87, "RPBE": 1.82, "range": "0.31 eV, 16% of their mean size (0.26 eV without RPBE)"}, "clean": {"rev-vdW-DF2": 1.45, "r²SCAN+rVV10": 1.61, "optB88-vdW": 1.38, "RPBE": 1.27}}, "reaction_energy_eV": {"covered": {"rev-vdW-DF2": -0.72, "r²SCAN+rVV10": -0.92, "optB88-vdW": -0.5, "RPBE": 0.41, "range": "1.33 eV, 209% of their mean size (0.42 eV without RPBE)", "signs": "differ, but only by RPBE's"}, "clean": {"rev-vdW-DF2": -1.41, "r²SCAN+rVV10": -1.56, "optB88-vdW": -1.31, "RPBE": -1.32}}, "rates": {"about": "By transition-state theory, at kT/h over the highest in free energy of the top and the two sides, with no tunnelling, diffusion or count of equivalent paths. Where two fragments meet, a constant is per site, and is to be multiplied by both coverages. The adsorbate's atoms vibrate harmonically on a rigid slab, with imaginary modes and those under 50 cm⁻¹ raised to that, which understates the entropy of what is loosely bound. They leave out the layer's own vibrations and the entropy of its arrangements.", "°C": [200, 300, 400], "forward": {"rev-vdW-DF2_zero_point_change_to_the_top_eV": -0.13, "rev-vdW-DF2_prefactor_over_the_top_at_300_°C_per_s": "3.5e+12", "log10_rate_constant_per_s": {"rev-vdW-DF2": [1.4, 3.4, 4.8], "r²SCAN+rVV10": [1.0, 3.1, 4.5], "optB88-vdW": [-0.7, 1.7, 3.3], "RPBE": [-10.0, -6.0, -3.2], "range": [11.4, 9.4, 8.0], "range_without_RPBE": [2.1, 1.7, 1.5]}}, "backward": {"rev-vdW-DF2_zero_point_change_to_the_top_eV": -0.08, "rev-vdW-DF2_prefactor_over_the_top_at_300_°C_per_s": "4.0e+13", "log10_rate_constant_per_s": {"rev-vdW-DF2": [-5.8, -2.3, 0.1], "r²SCAN+rVV10": [-8.3, -4.5, -1.7], "optB88-vdW": [-5.6, -2.2, 0.2], "RPBE": [-5.1, -1.8, 0.6], "range": [3.2, 2.7, 2.3], "range_without_RPBE": [2.7, 2.3, 1.9]}}, "from_the_gas": {"about": "Of an ideal gas that is trapped at every collision, and then either leaves or takes this step, on 15 sites a nm². It assumes a free way to where the path begins, which may be a ready hole in the layer, so the real chance may be orders of magnitude lower.", "collisions_per_site_and_s_at_10_Pa": [4800.0, 4400.0, 4000.0], "log10_chance_per_collision_if_the_way_in_is_free": {"rev-vdW-DF2": [-11.0, -9.7, -8.7], "r²SCAN+rVV10": [-11.0, -9.7, -8.7], "optB88-vdW": [-11.4, -10.0, -9.0], "RPBE": [-30.1, -25.4, -22.1], "range": [19.1, 15.7, 13.4], "range_without_RPBE": [0.4, 0.3, 0.3]}}}, "in_rev-vdW-DF2": {"apart": {"SiH2I2*": "it lies clear of the slab", "H*": "H to 1 Rh", "SiHI2*": "Si to 2 Rh; H to 1 Rh; I to 2 Rh"}, "along_the_path": {"before": {"eV_against_the_top_on_the_structures_mesh": -1.05, "parting_Si2–H3_Å": 1.49, "bonded": "it lies clear of the slab"}, "top": {"eV_against_the_top_on_the_structures_mesh": 0.0, "parting_Si2–H3_Å": 2.1, "bonded": "H to 1 Rh"}, "after": {"eV_against_the_top_on_the_structures_mesh": -0.23, "parting_Si2–H3_Å": 3.55, "bonded": "H to 1 Rh"}}, "at_the_top": {"bonds_to_the_slab_Å": {"H3–Rh(s)": [1.85]}, "own_bonds_Å": {"I1–Si2": 2.55, "Si2–H4": 1.5, "Si2–I5": 2.54}, "bader_charge_e": -0.3, "bader_charges_e": {"I1": -0.45, "Si2": 1.33, "H3": -0.12, "H4": -0.62, "I5": -0.44}, "work_function_eV": {"the_layer_alone": 4.34, "with_it": 4.93}, "wavenumbers_cm-1": "578i 24 34 39 53 65 97 174 290 305 662 695 717 841 2068", "to_the_nearest_spectators_Å": ["Si2–H(l) 2.29", "Si2–H(l) 2.60", "I1–H(l) 2.74"], "structure_Å": "I1 0.00 0.00 4.83; Si2 -1.56 1.21 3.21; H3 -1.25 1.02 1.13; H4 -1.33 2.62 3.69; I5 -3.76 0.78 4.39; Rh(s) -0.92 0.96 -0.69; H(l) -1.99 -0.90 2.42; H(l) -3.05 2.97 2.00; H(l) 1.11 0.77 2.45"}}, "notes": ["SiH2I2* is bound differently on the clean face (I to 1 Rh), so the two faces' values are of unlike states.", "On the clean face, the saddle's mode hardly changes the reacting Si–H distance, so it's mainly another motion, such as a turn, a slide or an approach to the slab.", "Where a top lies below the reactants or the products, the barrier is only the rise to the higher of those.", "In RPBE the reactant lies above the free molecule at this structure, so barriers and rates from that state mean little there."], "doubts": ["Some of these results are doubtful; see the notes after them."], "notes_on_the_results": {"doubts": ["In rev-vdW-DF2 1 of 5 starts of SiH2I2* on the clean face didn't stay as they were. The lowest of those became SiHI2* + H*, 0.65 eV below the given state, which may be short-lived.", "On PET-MAD 15 of 112 starts of SiH2I2* on the clean face broke up, so it may split as it lands. Its state is only the lowest that stayed whole.", "In rev-vdW-DF2 3 of 5 starts of SiHI2* on the clean face didn't stay as they were. The lowest of those became SiHI* + I*, 0.43 eV below the given state, which may be short-lived.", "Past the top one product has yet to bond to the surface. DFT didn't follow the rest of the way, so the barrier may be too low."]}, "run_times": ["a search for a fragment's layers with the learned potential PET-MAD (208 atoms): 9,397 s on 16 vCPUs (AMD EPYC).", "anneals by molecular dynamics, and relaxations with a learned potential, and not DFT (152 atoms): 125 s on one shared H100.", "relaxations with a learned potential, and not DFT (152 atoms): 3 s on one shared H100.", "rev-vdW-DF2 relaxation of a slab in our DFT code, 5 runs (152 atoms): 181 to 674 s each on 16 vCPUs (AMD EPYC, Intel Xeon).", "rev-vdW-DF2 single point on a slab in our DFT code, with a search for lower electronic states, 3 runs (152 to 157 atoms): 43 to 335 s each on 16 vCPUs (AMD EPYC).", "a search for a fragment's poses with the learned potential PET-MAD (101 atoms): 701 s on 16 vCPUs (AMD EPYC).", "a search for a step's saddles with the learned potential PET-MAD, 2 runs (101 to 157 atoms): 1,677 to 4,967 s each on 16 vCPUs (AMD EPYC, Intel Xeon).", "a search for a fragment's poses among spectators with the learned potential PET-MAD (157 atoms): 1,031 s on 16 vCPUs (Intel Xeon).", "rev-vdW-DF2 search for a saddle and its ends in our DFT code, with the learned potential PET-MAD choosing the steps (157 atoms): 2,247 s on 16 vCPUs (Intel Xeon).", "r²SCAN+rVV10 single point on a slab in our DFT code, with a search for lower electronic states, 2 runs (152 to 157 atoms): 252 to 383 s each on 16 vCPUs (AMD EPYC, Intel Xeon).", "optB88-vdW single point on a slab in our DFT code, with a search for lower electronic states, 2 runs (152 to 157 atoms): 53 to 68 s each on 16 vCPUs (AMD EPYC).", "RPBE single point on a slab in our DFT code, with a search for lower electronic states, 2 runs (152 to 157 atoms): 41 to 49 s each on 16 vCPUs (AMD EPYC, Intel Xeon).", "rev-vdW-DF2 force constants of an adsorbate by finite differences in our DFT code (157 atoms): 666 s on 16 vCPUs (AMD EPYC)."]}